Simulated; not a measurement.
{"formula": "Sc2HfB6", "space_group": "P6/mmm", "property": "optical response and colour of a metal", "method": {"name": "r²SCAN", "program": "dft", "known_error": "In our tests on 21 metals, its reflectance near 633 nm missed the measured one by 4 percentage points in the median, but by 19 to 28 in copper, TiN and AuAl₂, and in an earlier test by 38 in VN."}, "notes": ["The spectrum is that of independent particles, without local fields or spin–orbit coupling. The free electrons' damping isn't calculated, but taken as 0.1 eV. The transitions between bands are smeared by 0.1 eV, and their lifetimes, which would smooth peaks and dips, are left out.", "A reflectance is a flat surface's at normal incidence, and the colour is that of its mirror reflection in daylight. They and ε are means over polarisations. The film is free-standing and has that mean ε, and the sunlight is AM1.5G. The sphere is far smaller than the wavelength, and a value for a range is a mean over photon energy.", "The lowest plasmon is taken as the first energy at which ε₁ rises through zero with an ε₂ under 2, or under 5 if that zero is sharp. The strongest peak of energy loss can lie far higher."], "structure": {"cell": {"a": 5.44, "c": 3.502}, "sites": [["Sc", "2c", "1/3", "2/3", 0], ["Hf", "1a", 0, 0, 0], ["B", "6k", 0.3326, 0, 0.5]], "relaxed_in": "r²SCAN", "starting_structure": "a calculated one from the Alexandria database"}, "values": {"unscreened_plasma_energy_of_free_electrons_eV": 5.11, "least_unscreened_plasma_energy_over_polarisations_eV": 4.55, "polarisation_of_plasmon_and_onset": "across c", "lowest_plasmon_eV": 1.55, "interband_onset_eV": null, "width_of_clear_window_above_plasmon_eV": 0.0, "reflectance_percent": {"450 nm": 46, "550 nm": 38, "633 nm": 30, "650 nm": 28}, "permittivity_at_633_nm": {"ε1": 9.8, "ε2": 5.1}, "interband_ε2": {"0.5 eV": 38, "0.75 eV": 12, "1 eV": 4.8, "1.25 eV": 2.4, "1.5 eV": 1.4, "2 eV": 5.6, "3 eV": 13, "5 eV": 7.2}, "colour_CIELAB": {"L*": 68, "a*": -5, "b*": -9, "C*": 10}, "sunlight_absorbed_by_an_opaque_piece_percent": 47, "daylight_through_a_10_nm_film_percent": 38, "width_of_hyperbolic_range_eV": 0.0, "absorption_of_a_small_sphere_in_water_um2_per_um3": {"400 to 700 nm": 10, "700 to 1350 nm": 16}, "mean_interband_ε2_from_800_to_2500_nm": 8.5}, "ground_state": {"method": "r²SCAN", "program": "dft", "energy_above_hull_meV_per_atom": 0, "magnetic_order": "none"}, "notes_on_the_results": {"notes": ["The free electrons' plasma energy is 5.11 eV (5.4 across c and 4.6 along c). The plasmon is given for light polarised across c, where the crystal conducts best. With the transitions between bands, the lowest plasmon lies at 1.55 eV, where that polarisation's ε₁ rises through zero and ε₂, with the free electrons' part, is 2.5. With such a loss a zero counts only if its width is under a fifth of its energy, and this one's width is 0.17 eV, which depends on the assumed damping. By axis, the lowest plasmons are: 1.55 eV across c and 1.61 eV along c.", "Up to 8 eV, the mean ε₂ of the transitions between bands has a local peak of 16 at 2.6 eV. For light polarised across c, the ε₂ of the transitions between bands is already over 1 at 0.3 eV, the lowest energy that is looked at, so no onset is given. It is over 1 at the plasmon, so no clear window, in which it would stay under 1, opens there.", "At 633 nm, depending on the polarisation, it reflects 33% across c and 24% along c, a contrast of 9 points.", "Between 0.5 and 5 eV, a small sphere of it in water absorbs with its most prominent peak at 1.47 eV, where its cross-section for each volume is 65 μm² per μm³ and ε is −3.9 + 1.6i for the polarisation that absorbs most. The sphere's plasmon needs ε₁ near −3.5 and a small ε₂.", "From 4.05 eV to 4.57 eV, ε₁ is negative for one polarisation and positive for another, and that is the widest of several such stretches. But to count as hyperbolic it has to be larger in size than ε₂ in both, and no such range is 0.05 eV wide. Within that stretch it comes nearest at 4.29 eV, where ε is 1.4 + 7.7i across c and −1.9 + 10i along c."]}, "run_times": {"this_property": ["r²SCAN single point with independent-particle optics (9 atoms, 768 k-points, 80 bands, k·p interpolation between the k-points): 38 s on 4 vCPUs (AMD EPYC)."]}}